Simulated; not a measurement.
{"formula": "Yb3Os2O10", "space_group": "C2/m", "property": "band gap", "method": {"name": "HSE06, without phonons or spin–orbit coupling", "program": "dft", "known_error": "In our one test on a magnet of a 4d or 5d metal HSE06's gap was about 2 eV wider than the measured one, and in 44 magnetic insulators of 3d metals it missed by 0.7 eV on average."}, "notes": ["Whether the gap is direct is judged in the zone of the magnetic cell, which is twice as large as the crystal's primitive cell and folds its bands.", "HSE06 with spin–orbit coupling isn't set up here for magnets.", "Spin–orbit coupling, which is left out, splits a partly filled f shell, and may change this gap markedly.", "An atomic sphere holds only a third to three quarters of a 4d or 5d ion's spin.", "The remaining notes are on the crystal's structure and ground state.", "r²SCAN binds trivalent Yb too weakly, by about 0.6 eV for each Yb atom beyond its usual error, and divalent YbCl₂ by 0.4, in our tests against measurement. It also puts Yb's filled 4f levels too high, which narrows the gap of a compound of divalent Yb or closes it.", "r²SCAN can give a metal moments that are too large, or that the real one lacks, and can choose the wrong order."], "caution": "Some of these results are doubtful; see the notes after them.", "structure": {"cell": {"a": 7.5, "b": 7.509, "c": 6.785, "beta": 113.96}, "sites": [["Yb", "2a", 0, 0, 0], ["Yb", "4h", 0, 0.2538, 0.5], ["Os", "4i", 0.3679, 0, 0.8211], ["O", "4i", 0.0891, 0, 0.7139], ["O", "4i", 0.3407, 0, 0.0947], ["O", "4i", 0.3361, 0, 0.5245], ["O", "8j", 0.1328, 0.2522, 0.2157]], "relaxed_in": "r²SCAN", "starting_structure": "a guess, made by putting other elements into another crystal's structure, and relaxing or resizing it with learned potentials"}, "values": {"band_gap_eV": 1.01, "gap_type": "direct", "least_direct_gap_eV": 1.01, "band_gap_with_spin_orbit_eV": null, "sizes_of_the_largest_moments_within_atomic_spheres_μB": {"Yb": 0.98, "Os": 0.79, "O": 0.16}}, "ground_state": {"method": "r²SCAN", "program": "dft", "energy_above_hull_meV_per_atom": 47, "band_gap_eV": 0.0, "magnetic_order": "antiferromagnetic", "kind_of_order_is_decided_in_this_method": false}, "notes_on_the_results": {"notes": ["HSE06 can hold up moments and open a false gap in a compound of a 4d or 5d metal that is really a metal, as many ruthenates and molybdates are.", "The structure was relaxed as a metal's, since r²SCAN leaves it no gap.", "The remaining notes are on the crystal's structure and ground state.", "The magnetic order is undecided, since the lowest states are too close to rank with confidence.", "With an open 4f shell on Yb, the crystal may really have a gap: in our tests r²SCAN left none in NaYbS₂, to which HSE06 gave 2.2 eV.", "The ground state leaves out spin–orbit coupling, which is strong on Os, and can change or remove the moments, and with them the order and any gap.", "A further run with spin–orbit coupling ended with markedly other moments than the ground state's, which may or may not be the coupling's doing."]}, "run_times": {"this_property": ["HSE06 single point with band energies, 2 runs (30 atoms, 48 k-points, spin-polarised): 33 min (bands at 5 k-points) and 37 min (bands at 8 k-points) on 32 vCPUs (Intel Xeon)."]}}